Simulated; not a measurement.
{"formula": "BaSc(AsO4)2", "space_group": "C2/m", "property": "magnetic ordering temperature, exchange couplings and magnons", "method": {"name": "r²SCAN linear response, with a classical Monte Carlo", "program": "The DFT code and UppASD 6.0.2"}, "notes": ["These values belong to the calculated collinear order, which may well not be the real one, and another order would have others.", "The spins are turned slightly, with all the electrons free to relax, and the energy is mapped on E = −Σ J e·e over pairs of unit vectors, so a positive J favours parallel spins.", "The Curie–Weiss temperature is much rougher than an ordering temperature, and can have the wrong sign where couplings compete.", "A coupling's neighbours are the number of such pairs that an atom of its first site has, on average.", "An element's sites are numbered as they come in the structure.", "The remaining notes are on the crystal's structure and ground state.", "r²SCAN can give a metal moments that are too large, or that the real one lacks, and can choose the wrong order."], "caution": "Some of these results are doubtful; see the notes after them.", "values": {"curie_temperature_K": 91, "mean_field_temperature_K": 208, "curie_weiss_temperature_K": 208, "model_keeps_the_order": true, "magnon_bandwidth_meV": 399, "spin_wave_stiffness_meV_Å2": 356, "exchange_stiffness_pJ_per_m": 0.76, "mean_spins_with_what_they_induce_μB": {"O1": 0.5}, "chief_couplings": [{"pair": "O1–O1", "distance_Å": 2.86, "neighbours": 2, "J_meV": 23.3}, {"pair": "O1–O1", "distance_Å": 4.18, "neighbours": 1, "J_meV": 0.9}, {"pair": "O1–O1", "distance_Å": 5.06, "neighbours": 4, "J_meV": 0.9}, {"pair": "O1–O1", "distance_Å": 5.56, "neighbours": 2, "J_meV": 0.8}, {"pair": "O1–O1", "distance_Å": 11.82, "neighbours": 2, "J_meV": 0.18}, {"pair": "O1–O1", "distance_Å": 11.82, "neighbours": 2, "J_meV": 0.0}]}, "structure": {"cell": {"a": 8.452, "b": 5.559, "c": 7.955, "beta": 93.81}, "sites": [["Ba", "2a", 0, 0, 0], ["Sc", "2c", 0, 0, 0.5], ["As", "4i", 0.3795, 0, 0.713], ["O", "4i", 0.247, 0, 0.5413], ["O", "4i", 0.3067, 0, 0.9028], ["O", "8j", 0.0096, 0.2498, 0.3043]], "relaxed_in": "r²SCAN", "starting_structure": "a calculated one from the Alexandria database"}, "ground_state": {"method": "r²SCAN", "program": "dft", "energy_above_hull_meV_per_atom": 117, "magnetic_order": "ferromagnetic", "kind_of_order_is_decided_in_this_method": false}, "notes_on_the_results": {"notes": ["No d or f shell in it has a moment of over 0.25 μB, so the model takes the atoms with the largest moments for its spins. Such moments needn't act as rigid spins, so its temperatures may be far off.", "An oxide or a halide without a gap is often a false metal, whose couplings can be far from the real crystal's.", "In this calculation it is a metal.", "All of one atom's couplings add up to: O1 +53.8 meV. The model fades them out between 12 and 24 Å, and each sum is of the faded ones, though the chief couplings are given whole.", "In the model this order is stable against every small turn, so no spiral, canting or other order lies lower.", "Moments this small change their size as they turn, which the model leaves out, so the temperatures may be wrong by a factor of two or more.", "The magnons are from linear spin-wave theory without anisotropy. Their stiffness is the geometric mean of three principal values that run from 140 to 820 meV Å². The higher magnons would be broadened by the electrons' spin flips. The model holds these small moments at a fixed size, so its magnons may be far off.", "The response is on a k-mesh of 500 points, with a smearing of 0.1 eV.", "A metal's distant couplings converge slowly. In our test on 142 metals of up to 16 atoms, by the force theorem, a k-mesh 1.5 times as fine, with the couplings faded out by 36 Å, changed the mean-field temperature by a median 1%. It changed those stiffnesses and magnon speeds that we would give as values by a median 3%, and one in ten by over 14%, and it reversed the order's stability against small turns in 9 of the metals.", "The remaining notes are on the crystal's structure and ground state.", "The magnetic order is undecided, since the lowest states are too close to rank with confidence.", "The ground state's Fermi level lies about 0.5 eV below a gap of about 4.4 eV, with 1 hole between them for every 12 atoms. The crystal's carriers and moments are those of holes in its anions' p bands. A functional without exact exchange spreads such holes too far, and so can a hybrid on the same symmetric structure. A real crystal would probably trap them, on single anions or in bonds between two, and not be a magnetic metal."]}, "run_times": {"this_property": ["r²SCAN single point (12 atoms, 96 k-points, spin-polarised, light settings): 16 s on 4 vCPUs (AMD EPYC).", "r²SCAN single point with exchange couplings (12 atoms, 500 k-points, spin-polarised): 7.0 min on 8 vCPUs (Intel Xeon).", "UppASD, classical Heisenberg Monte Carlo temperature scan with the model's ground state and spin waves (2 spins and 612 couplings per cell, supercells of some thousands of spins): 3.6 min on 2 vCPUs (AMD EPYC).", "Together these used 64 vCPU-minutes."]}}